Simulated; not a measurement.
{"formula": "Hg2SiTe4", "space_group": "I-4", "property": "spin–orbit splittings at the band edges", "method": {"name": "r²SCAN with spin–orbit coupling", "program": "dft", "known_error": "In our tests on 11 semiconductors with no atom heavier than tellurium, r²SCAN's split-off energies were typically 5% under the measured ones (in Carrier and Wei, arXiv:cond-mat/0403409), while its gaps are usually too narrow, and its spin splittings have had only one test against measurement (Sakano et al., arXiv:1205.3005)."}, "notes": ["The bands, and so the gap, were made self-consistent with spin–orbit coupling, with no atom moved.", "The remaining notes are on the crystal's structure and ground state.", "Without spin–orbit coupling, a narrow gap in r²SCAN+rVV10 of a compound of Sb, Te, Hg or Tl can be too wide as well as too narrow.", "With spin–orbit coupling a gap in r²SCAN+rVV10 is usually too narrow, so it needn't be nearer the real one than the gap without."], "structure": {"cell": {"a": 6.092, "c": 12.089}, "sites": [["Hg", "2a", 0, 0, 0], ["Hg", "2c", 0, 0.5, 0.25], ["Si", "2b", 0, 0, 0.5], ["Te", "8g", 0.1933, 0.2588, 0.6315]], "relaxed_in": "r²SCAN+rVV10", "starting_structure": "a calculated one, made by putting other elements into a structure from the Materials Project or the Crystallography Open Database and relaxing it with the learned potential PET-OMat"}, "values": {"r²SCAN_gap_without_the_coupling_eV": 0.91, "r²SCAN_gap_with_the_coupling_eV": 0.67, "valence_top_at": "Γ", "conduction_bottom_at": "Γ", "valence_split_off_energy_eV": 0.75, "valence_spin_splitting_meV": 0, "valence_spin_splitting_coefficient_α_eV_Å": 0.11, "conduction_spin_splitting_meV": 0, "conduction_spin_splitting_coefficient_α_eV_Å": 0.31}, "ground_state": {"method": "r²SCAN+rVV10", "program": "dft", "energy_above_hull_meV_per_atom": 0, "magnetic_order": "none"}, "notes_on_the_results": {"notes": ["Without the coupling, the valence edge at Γ has three levels within 138 meV. With it, the second pair of levels there lies 95 meV lower than the first, and the third 808 meV lower. That fits one threefold level which the crystal field has split, with a split-off energy of 752 meV, though the levels' orbitals weren't examined.", "Without the coupling, the conduction edge isn't a threefold level that lies clear of the other bands, so it gets no split-off energy.", "Spins at the valence edge: the band's two branches lie within 1 meV of each other. Near Γ they part by 2αk, with a linear coefficient α of 0.11 eV Å across [0 0 1] and next to nothing along it. The two branches carry next to no spin.", "Spins at the conduction edge: the band's two branches lie within 1 meV of each other. Near Γ they part by 2αk, with a linear coefficient α of 0.31 eV Å across [0 0 1] and next to nothing along it. The spins turn the opposite way to k as k goes round the point, in Dresselhaus's pattern. Their component along any one axis makes up at most 50% of their squared length, with each direction of k weighted by its splitting squared. Rashba's pattern makes up 0% of the spins' squared length, with the same weights."]}, "run_times": {"this_property": ["r²SCAN single point, 2 runs (7 atoms): 8 s (4×4×4 k-mesh) and 10 s (200 k-points) on 4 vCPUs (Intel Xeon).", "r²SCAN single point with band energies, 2 runs (7 atoms, 5×5×5 k-mesh): 8 s (bands at 3 k-points) and 15 s (bands at 97 k-points) on 4 vCPUs.", "r²SCAN+SOC single point with band energies (7 atoms, 75 k-points, with a search for the band edges over many further k-points): 30 s on 16 vCPUs (Intel Xeon).", "Together these used 11 vCPU-minutes."]}}